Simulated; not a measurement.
{"formula": "Ca5Ga2As6", "space_group": "Pbam", "property": "point defect", "of": {"defect": "Te on As's site", "site": ["As", "4h", 0.1561, 0.0976, 0.5]}, "method": {"name": "HSE06 supercell at one k-point, with the atoms held where r²SCAN left them after a search in PBEsol, and corrected for its size", "program": "VASP 6.6.1, with our DFT code for the band gap and the permittivities, and pydefect 0.10.1 for the correction"}, "notes": ["Charges from +1 to −1 were calculated, in a supercell of 78 atoms whose images lie 11.4 Å apart. There, at one mean-value k-point, away from Γ, VASP relaxed 13 defect structures with PBEsol, and then, with r²SCAN, the best at each charge that the defect held. A relaxation stops, often at its first step in the second functional, once it is predicted to gain under 4 meV more in the first or 8 meV in the second, and that gain is counted. One that runs out of steps may have up to 50 meV left. The size correction (after Kumagai and Oba) uses a static permittivity of 15.6 to 19.2 by axis, from our DFT code's perturbation theory with r²SCAN. That functional gives this crystal a direct gap of only 0.39 eV, so the permittivity is a rough one, from a coarse k-mesh that avoids the points of high symmetry. Of three sites it is on the one that is lowest at a charge of +1, by 0.19 and 0.57 eV in PBEsol. Its other charges were started only there, and on another site its levels may differ.", "Only the nearest neighbours are listed, so longer bonds may be left out."], "caution": "Some of these results are doubtful; see the notes after them.", "values": {"host_band_gap_eV": 0.7, "stable_charges": [1, -1], "further_charges_may_be_stable": true, "transition_levels": [{"charges": "+1/-1", "above_valence_band_eV": 0.62, "below_conduction_band_eV": 0.08}]}, "structure": {"cell": {"a": 11.38, "b": 13.171, "c": 4.144}, "sites": [["Ca", "2a", 0, 0, 0], ["Ca", "4g", 0.0888, 0.2518, 0], ["Ca", "4g", 0.175, 0.5145, 0], ["Ga", "4h", 0.1723, 0.7121, 0.5], ["As", "4g", 0.1613, 0.8185, 0], ["As", "4h", 0.019, 0.407, 0.5], ["As", "4h", 0.1561, 0.0976, 0.5]], "relaxed_in": "r²SCAN", "starting_structure": "a measured one from the Crystallography Open Database"}, "ground_state": {"method": "r²SCAN", "program": "our DFT code", "energy_above_hull_meV_per_atom": 0, "magnetic_order": "none"}, "notes_on_the_results": {"notes": ["VASP then ran HSE06 on four of the defect's structures and on the perfect cell, with the atoms held. Those are the states that were stable in r²SCAN or might become so, and the hybrid hasn't tested any other charge. The valence-band top is the perfect cell's highest level, moved by r²SCAN's step from its k-point to the true top, and the gap of 0.7 eV is HSE06's by our DFT code.", "As the Fermi level rises through the gap, the defect's charge goes from +1 to −1. (+1/−1) lies 0.62 eV above the valence-band top and 0.08 eV below the conduction-band bottom. It takes more than one electron at once, but there the charge 0 lies 0.03 eV higher, so near that a negative U isn't shown.", "Counting from the valence-band top, the study from r²SCAN's energies, in the same gap, has (+1/0) at 0.52 eV; (0/−1) at 0.56 eV.", "At a charge of +1, it has 1 Ga at 2.76 Å and 6 Ca at 3.12 to 3.15 Å, where As had 1 Ga at 2.47 Å and 6 Ca at 3.00 to 3.03 Å. At a charge of −1, it has 6 Ca at 3.09 to 3.15 Å and 1 Ga at 3.15 Å, where As had 1 Ga at 2.47 Å and 6 Ca at 3.00 to 3.03 Å.", "The level (+1/−1) lies so near the conduction-band bottom that the charge −1 may not be stable.", "The remaining notes are on the crystal's structure and ground state.", "In r²SCAN, a gap as narrow as this crystal's is often half the real one, or less."], "on_the_method": {"known_error": "Twenty donors' levels were 0.13 eV from measured ones on average, but the eight deeper than 0.1 eV were 0.3 off and the worst 1.2."}}, "run_times": {"this_property": ["Our DFT code, r²SCAN single point (26 atoms, 20 k-points): 24 s on 4 vCPUs (AMD EPYC).", "Our DFT code, HSE06 single point with band energies (26 atoms, 24 k-points, bands at 2 k-points): 5.7 min on 32 vCPUs (AMD EPYC).", "Our DFT code, r²SCAN single point with band energies (26 atoms, 32 k-points, bands at 4 k-points): 29 s on 4 vCPUs (AMD EPYC).", "Our DFT code, r²SCAN DFPT permittivity and Born charges with their ground state (26 atoms, 12 k-points): 6.8 min on 16 vCPUs (AMD EPYC).", "Our DFT code, r²SCAN DFPT Γ-point phonons with their ground state (26 atoms, 12 k-points): 34 min on 16 vCPUs (AMD EPYC).", "pydefect, finite-size charge corrections, 19 runs: 2 to 3 s each on 4 vCPUs (AMD EPYC), summing to 50 s.", "Its runs, timed or not, include those on the perfect crystal, and the semilocal search for the defect's structures."]}}